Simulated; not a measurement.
{"material": "amorphous SiO₂/largely crystalline HfO₂ with an oxide layer of 75% Lu and 25% Ca", "family": "dipole layers between amorphous silica and largely crystalline hafnia", "design": {"dopant": "Ca", "codopant": "Lu", "share": 75}, "added_cations_1e14_per_cm2": {"Ca": 1.81, "Lu": 5.44}, "method": "Learned potentials made this structure. NEP89 quenched the two films, and PET-MAD relaxed them, and then, with every mass set to 25 u, melted the middle of the stack at 5000 K, held it at 3200 K for 4.5 ps, cooled it to 1400 K in 9 ps and then to 100 K, and relaxed it. r²SCAN at 500 eV (PAW, Γ point, dipole correction) then relaxed it for up to 12 steps, towards 0.12 eV/Å. Atoms tagged 0 stayed where the potentials put them, and those tagged 2 moved as one body. The undoped stacks' and crystalline oxides' values were calculated beforehand in the DFT code, with the same PAW files. A threshold shift is the vacuum step of a blank, which is the same stack with a layer of HfO₂, less this stack's.", "check_against_measurements": "This method missed its check: for six elements, differences between mean shifts were 0.32 V off, where 0.25 was allowed and predicting no change gives 0.44. That supports a large change's direction, and not its size. The other quantities are unchecked. No measured shift was compared for Ca. No measured shift was compared for Lu.", "limits": "There is no silicon channel, gate metal or fixed charge, and the layer was put at the interface by hand. The potentials have no explicit long-range electrostatics. PET-MAD's energies favour large dipoles more than r²SCAN's do, so it probably exaggerates differences between layers. The slab's free faces can set its gap. The melt's height is fixed by an assumed volume for each oxide, which the added thickness mostly repeats.", "note": "This is one small glass. Its step scatters from glass to glass by 0.6 to 1.2 V, depending on the layer, so only the mean of many is a prediction. A state's shares are as the DFT code divides it among the atoms, and another division would give other shares.", "zero_of_the_shifts": "The blank only adds HfO₂ to HfO₂, which should shift nothing, yet its vacuum step lies 0.26 ± 0.05 V from that of the stack with no layer, for an unknown cause. So the zero of these shifts is unsure by about that much, and those from the blank were mostly more negative than the measured ones.", "threshold_shift_of_all_cells_V": {"mean": -0.442, "standard_error": 0.078, "cells": 128, "mean_from_the_stack_with_no_layer": -0.178}, "r2SCAN": {"vacuum_step_hafnia_less_silica_eV": -1.34, "slab_gap_eV": 4.109, "highest_filled_state_shares": {"Si": 0.0, "O": 0.96, "Hf": 0.04, "Ca": 0.0, "Lu": 0.0}, "lowest_empty_state_shares": {"Si": 0.0, "O": 0.52, "Hf": 0.47, "Ca": 0.0, "Lu": 0.01}, "threshold_shift_V": -0.593, "largest_force_left_eV_per_angstrom": 0.103, "dopants": {"Ca": {"effective_coordination_number": 5.72, "oxygen_bond_angstrom": 2.443, "share_of_its_oxygens_on_Si": 0.79, "share_of_its_oxygens_on_Hf": 0.57}, "Lu": {"effective_coordination_number": 5.37, "oxygen_bond_angstrom": 2.212, "share_of_its_oxygens_on_Si": 0.61, "share_of_its_oxygens_on_Hf": 0.57}}, "Si_O_Si_bridges": 37, "oxygens_on_one_Si": 23, "O_O_bonds": 0}, "structure_from_the_learned_potentials": {"cell_angstrom": [10.5, 10.5, 29.0], "elements": "Si O O O O Si Si O O O Si O Si O O Si Si O Si Si O O O O O O O Si O O Si O O O O O O O Si O Si Si O O Si O Si O O O O Si O O O O Si O O O Si O O Si O O Si O O Si Si Si O Hf Hf O O O O O O O O Hf O Hf O O O O O Hf O Hf O Hf O O O O O Hf Hf O O Hf Hf O O O O O Hf Hf O O O O Hf Hf O O O O Hf Hf O O O O Hf Hf O O Hf Hf O Hf Hf O O O Hf O O Ca Lu O Ca Lu O O O O O O Lu Lu O O Lu Lu O", "tags": "0000010110110111001010101011001011000011011001010110110111100001101001002212221211111122212121211221211122121112221111221221121112222221122122111111111111111111111", "positions_angstrom": [[2.89, 8.423, 5.813], [7.888, 6.806, 6.161], [8.286, 2.009, 7.139], [9.665, 8.575, 5.665], [4.387, 8.602, 5.237], [0.536, 7.072, 17.26], [6.776, 9.222, 8.694], [4.305, 3.875, 9.572], [2.375, 6.262, 13.583], [8.072, 8.752, 7.83], [3.222, 1.784, 12.333], [9.916, 5.089, 10.764], [1.938, 3.24, 6.88], [7.179, 0.102, 9.402], [7.596, 3.369, 17.568], [8.986, 6.109, 9.885], [1.843, 8.073, 8.354], [3.144, 2.26, 6.4], [8.723, 7.816, 13.424], [1.388, 6.0, 6.354], [5.997, 2.12, 10.565], [4.971, 0.527, 5.648], [0.476, 2.774, 10.748], [1.742, 9.541, 5.455], [7.503, 5.87, 10.616], [8.966, 5.626, 8.349], [9.448, 7.593, 10.129], [5.9, 4.331, 14.665], [0.643, 9.047, 7.813], [0.4, 2.81, 6.576], [10.091, 1.517, 10.229], [2.182, 4.626, 6.117], [3.023, 9.165, 14.051], [2.712, 0.967, 15.476], [7.006, 9.18, 5.402], [5.868, 2.868, 6.092], [1.496, 6.551, 7.886], [10.315, 5.756, 6.057], [2.145, 10.494, 14.255], [6.394, 8.19, 9.901], [8.16, 8.385, 6.236], [7.218, 1.034, 10.704], [7.008, 0.268, 12.087], [10.125, 0.452, 6.185], [8.85, 5.644, 6.726], [2.999, 2.075, 10.731], [0.329, 9.528, 6.275], [2.035, 8.191, 9.918], [4.987, 1.571, 8.151], [8.558, 1.957, 10.6], [9.755, 8.911, 12.874], [9.874, 1.693, 7.157], [10.495, 0.192, 10.94], [5.122, 6.793, 11.721], [2.157, 7.042, 5.377], [7.367, 7.763, 12.452], [6.581, 7.124, 11.135], [2.165, 4.607, 10.926], [0.637, 10.269, 14.816], [5.635, 9.435, 7.567], [4.702, 1.822, 6.559], [6.578, 3.609, 8.453], [3.113, 8.473, 7.43], [0.61, 4.228, 11.422], [0.373, 4.266, 12.996], [1.97, 3.516, 8.465], [2.765, 3.452, 9.875], [10.328, 1.296, 8.642], [8.047, 4.34, 6.262], [5.442, 2.763, 9.202], [7.188, 3.207, 6.984], [5.518, 9.542, 5.954], [3.412, 2.129, 21.935], [10.411, 0.658, 23.328], [0.71, 5.737, 14.521], [6.907, 2.128, 21.94], [5.156, 4.616, 23.705], [5.162, 7.057, 23.756], [9.391, 6.348, 13.574], [5.163, 9.865, 23.701], [1.599, 4.324, 15.724], [8.373, 8.504, 14.87], [5.227, 8.933, 20.034], [3.454, 9.052, 19.114], [3.249, 3.19, 13.163], [9.227, 1.974, 17.966], [10.408, 4.656, 21.748], [10.406, 7.38, 21.943], [10.416, 9.907, 21.744], [7.466, 1.368, 19.212], [1.664, 9.862, 23.699], [8.097, 5.402, 17.012], [3.409, 4.657, 21.749], [3.34, 2.278, 19.422], [10.409, 2.131, 21.942], [6.991, 3.419, 19.467], [10.166, 0.367, 18.865], [3.409, 7.377, 21.945], [8.657, 4.616, 23.703], [0.565, 8.736, 17.576], [6.914, 7.376, 21.936], [1.493, 4.116, 17.783], [9.57, 5.303, 19.83], [1.776, 3.338, 19.883], [1.663, 1.804, 23.751], [3.412, 0.658, 23.326], [6.364, 1.586, 13.691], [8.655, 7.06, 23.763], [7.329, 4.829, 15.21], [6.548, 9.702, 17.694], [8.839, 3.308, 20.184], [3.415, 9.902, 21.744], [6.91, 5.91, 23.332], [8.658, 3.246, 22.23], [5.106, 3.005, 20.048], [4.566, 0.983, 12.751], [5.348, 8.032, 14.804], [7.706, 5.398, 19.158], [6.908, 0.66, 23.33], [8.659, 8.496, 22.228], [9.224, 0.843, 16.39], [1.657, 4.612, 23.704], [8.663, 9.869, 23.696], [1.306, 7.273, 15.739], [6.703, 8.683, 16.015], [1.659, 8.493, 22.227], [3.358, 3.204, 17.665], [9.871, 6.15, 16.387], [2.953, 0.44, 18.738], [5.157, 1.809, 23.758], [5.158, 3.248, 22.23], [5.162, 8.494, 22.229], [1.653, 7.055, 23.757], [6.91, 9.906, 21.747], [10.405, 5.908, 23.333], [6.964, 9.947, 19.553], [0.685, 2.277, 17.41], [1.66, 3.246, 22.228], [3.406, 5.908, 23.335], [8.493, 8.757, 20.087], [8.657, 1.809, 23.757], [6.91, 4.654, 21.748], [10.394, 9.035, 19.506], [1.678, 6.084, 17.947], [5.513, 2.808, 15.196], [8.381, 4.295, 12.835], [1.0, 0.267, 16.882], [6.06, 4.104, 13.048], [5.128, 9.169, 12.927], [3.935, 5.236, 12.618], [6.711, 0.027, 14.766], [9.971, 4.304, 18.204], [4.515, 5.174, 14.874], [1.752, 8.522, 20.094], [2.008, 0.844, 12.863], [7.02, 6.972, 16.967], [3.419, 7.453, 15.406], [3.325, 3.013, 15.398], [3.614, 8.343, 17.358], [8.258, 2.123, 13.663], [9.059, 0.17, 14.341], [0.36, 8.744, 11.051], [10.052, 6.987, 18.827]]}, "structure_after_r2SCAN": {"cell_angstrom": [10.5, 10.5, 29.0], "elements": "Si O O O O Si Si O O O Si O Si O O Si Si O Si Si O O O O O O O Si O O Si O O O O O O O Si O Si Si O O Si O Si O O O O Si O O O O Si O O O Si O O Si O O Si O O Si Si Si O Hf Hf O O O O O O O O Hf O Hf O O O O O Hf O Hf O Hf O O O O O Hf Hf O O Hf Hf O O O O O Hf Hf O O O O Hf Hf O O O O Hf Hf O O O O Hf Hf O O Hf Hf O Hf Hf O O O Hf O O Ca Lu O Ca Lu O O O O O O Lu Lu O O Lu Lu O", "tags": "0000010110110111001010101011001011000011011001010110110111100001101001002212221211111122212121211221211122121112221111221221121112222221122122111111111111111111111", "positions_angstrom": [[2.89, 8.423, 5.813], [7.888, 6.806, 6.161], [8.286, 2.009, 7.139], [9.665, 8.575, 5.665], [4.387, 8.602, 5.237], [0.202, 7.017, 17.113], [6.776, 9.222, 8.694], [4.288, 3.871, 9.602], [2.152, 6.229, 13.466], [8.072, 8.752, 7.83], [3.108, 1.711, 12.241], [9.863, 5.011, 10.712], [1.938, 3.24, 6.88], [7.175, 0.094, 9.409], [7.216, 3.309, 17.393], [8.954, 6.082, 9.885], [1.843, 8.073, 8.354], [3.144, 2.26, 6.4], [8.552, 7.74, 13.342], [1.388, 6.0, 6.354], [5.958, 2.107, 10.569], [4.971, 0.527, 5.648], [0.459, 2.692, 10.744], [1.742, 9.541, 5.455], [7.455, 5.842, 10.586], [8.966, 5.626, 8.349], [9.44, 7.552, 10.149], [5.663, 4.319, 14.57], [0.643, 9.047, 7.813], [0.4, 2.81, 6.576], [10.001, 1.509, 10.207], [2.182, 4.626, 6.117], [2.798, 9.137, 13.959], [2.484, 0.959, 15.366], [7.006, 9.18, 5.402], [5.868, 2.868, 6.092], [1.496, 6.551, 7.886], [10.315, 5.756, 6.057], [1.937, 10.478, 14.156], [6.342, 8.162, 9.85], [8.16, 8.385, 6.236], [7.202, 1.048, 10.696], [7.039, 0.275, 12.083], [10.125, 0.452, 6.185], [8.85, 5.644, 6.726], [2.949, 2.01, 10.638], [0.329, 9.528, 6.275], [2.023, 8.219, 9.919], [4.987, 1.571, 8.151], [8.489, 2.045, 10.533], [9.636, 8.794, 12.818], [9.874, 1.693, 7.157], [10.216, 0.167, 10.973], [5.008, 6.706, 11.603], [2.157, 7.042, 5.377], [7.197, 7.746, 12.385], [6.473, 7.073, 11.061], [2.093, 4.553, 10.918], [0.406, 10.304, 14.672], [5.635, 9.435, 7.567], [4.702, 1.822, 6.559], [6.578, 3.609, 8.453], [3.113, 8.473, 7.43], [0.528, 4.147, 11.403], [0.217, 4.162, 12.959], [1.97, 3.516, 8.465], [2.744, 3.424, 9.861], [10.328, 1.296, 8.642], [8.047, 4.34, 6.262], [5.432, 2.769, 9.202], [7.188, 3.207, 6.984], [5.518, 9.542, 5.954], [2.914, 2.079, 21.782], [9.913, 0.608, 23.175], [0.485, 5.679, 14.419], [6.409, 2.078, 21.787], [4.659, 4.566, 23.552], [4.664, 7.007, 23.603], [9.175, 6.255, 13.45], [4.665, 9.815, 23.548], [1.341, 4.28, 15.633], [8.162, 8.475, 14.744], [4.734, 8.894, 19.888], [2.962, 8.969, 18.978], [3.092, 3.103, 13.083], [8.73, 1.815, 17.719], [9.91, 4.606, 21.595], [9.908, 7.33, 21.79], [9.919, 9.857, 21.591], [7.008, 1.304, 19.054], [1.166, 9.812, 23.546], [7.829, 5.376, 16.903], [2.911, 4.607, 21.596], [2.876, 2.172, 19.327], [9.912, 2.081, 21.789], [6.538, 3.35, 19.275], [9.73, 0.3, 18.693], [2.912, 7.327, 21.792], [8.159, 4.566, 23.55], [0.189, 8.68, 17.425], [6.416, 7.326, 21.784], [1.054, 4.041, 17.672], [9.083, 5.283, 19.709], [1.302, 3.234, 19.738], [1.166, 1.754, 23.598], [2.914, 0.608, 23.173], [6.152, 1.596, 13.638], [8.158, 7.01, 23.61], [7.079, 4.85, 15.091], [6.11, 9.676, 17.547], [8.352, 3.285, 20.046], [2.918, 9.852, 21.592], [6.412, 5.86, 23.179], [8.16, 3.196, 22.077], [4.645, 2.922, 19.896], [4.458, 0.906, 12.609], [5.133, 7.978, 14.717], [7.241, 5.335, 18.995], [6.411, 0.61, 23.178], [8.161, 8.446, 22.075], [8.819, 0.635, 16.201], [1.159, 4.562, 23.551], [8.166, 9.819, 23.543], [1.059, 7.215, 15.642], [6.484, 8.681, 15.889], [1.161, 8.443, 22.074], [2.922, 3.091, 17.576], [9.599, 6.079, 16.191], [2.454, 0.359, 18.566], [4.66, 1.759, 23.605], [4.661, 3.198, 22.077], [4.665, 8.444, 22.076], [1.156, 7.005, 23.604], [6.412, 9.856, 21.594], [9.907, 5.858, 23.18], [6.481, 9.884, 19.409], [0.158, 2.257, 17.182], [1.162, 3.196, 22.075], [2.909, 5.858, 23.182], [8.007, 8.705, 19.928], [8.16, 1.759, 23.604], [6.413, 4.604, 21.596], [9.909, 8.962, 19.322], [1.265, 6.008, 17.889], [5.278, 2.803, 15.123], [8.178, 4.243, 12.704], [0.677, 0.242, 16.775], [5.824, 4.075, 12.957], [5.011, 9.138, 12.855], [3.753, 5.2, 12.512], [6.426, -0.025, 14.626], [9.547, 4.327, 18.094], [4.268, 5.146, 14.783], [1.249, 8.47, 19.958], [1.882, 0.759, 12.717], [6.835, 6.998, 16.859], [3.169, 7.413, 15.267], [3.078, 3.008, 15.344], [3.204, 8.269, 17.243], [8.03, 2.159, 13.63], [8.826, 0.103, 14.088], [0.325, 8.754, 11.059], [9.568, 6.938, 18.624]]}, "run_times": ["melt and quench of 2 cells with the learned potential PET-MAD, 64 runs (163 atoms): 2,431 to 6,362 s each on 4 vCPUs (AMD EPYC, Intel Xeon).", "r²SCAN relaxation, 128 runs (163 atoms): 152 to 1,458 s each on 16 vCPUs (AMD EPYC, Intel Xeon).", "HSE06 single point, 4 runs (163 atoms): 861 to 1,273 s each on 16 vCPUs (AMD EPYC, Intel Xeon)."]}